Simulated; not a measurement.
{"formula": "Rb3As", "space_group": "P6_3/mmc", "property": "orbital make-up of the electronic states", "method": {"name": "r²SCAN+rVV10, with Löwdin's projections of the states", "program": "our DFT code", "known_error": "In our tests on 61 crystals, our DFT code and VASP agreed within 0.05 eV on a centre and 1 point on a share nine times in ten, but another choice of orbitals often changes a share by 10 to 60% of itself, and typically moves a centre by 0.1 eV, or by 0.3 for an early metal's d and 0.7 for a metal's p."}, "notes": ["Our DFT code projects the states on free atoms' orbitals, made orthogonal by Löwdin's method, and our own script averages over energy, so counts and shares are approximate.", "A shell's centre is the mean energy of the middle 80% of its filled states, over all its element's atoms, and its marks are the means around their 10% and 90% points. Its count includes its share of the bonds, so a formally empty shell has one too.", "Energies are from the valence-band top, and states are counted down to −17 eV. A shell may have gaps between its marks, so its centre is a mean and needn't be a level. Weight in a distant band can pull a mark far out, and the centre too.", "The shares of the highest filled and the lowest empty state are means over any states that are degenerate with them. Those within 0.3 eV can differ, since a flatter band nearby can outweigh that state.", "These states are calculated without spin–orbit coupling, which would split Rb 4p."], "caution": "Some of these results are doubtful; see the notes after them.", "structure": {"cell": {"a": 6.023, "c": 10.624}, "sites": [["Rb", "2b", 0, 0, 0.25], ["Rb", "4f", "1/3", "2/3", 0.5818], ["As", "2c", "1/3", "2/3", 0.25]], "relaxed_in": "r²SCAN+rVV10", "starting_structure": "a calculated one from the Materials Project"}, "values": {"filled_shells": {"Rb 4p": {"electrons_per_atom": 6.0, "centre_eV": -12.37, "lower_mark_eV": -12.7, "upper_mark_eV": -12.0}, "As 4s": {"electrons_per_atom": 1.8, "centre_eV": -8.48, "lower_mark_eV": -8.6, "upper_mark_eV": -8.4}, "As 4p": {"electrons_per_atom": 4.7, "centre_eV": -0.4, "lower_mark_eV": -0.9, "upper_mark_eV": -0.1}}, "shares_within_0.3_eV_of_the_valence_band_top_percent": {"As 4p": 90, "the rest": 10}, "shares_within_0.3_eV_of_the_conduction_band_bottom_percent": {"As 4p": 16, "As 4s": 13, "the rest": 70}, "shares_of_the_highest_filled_state_percent": {"As 4p": 94, "the rest": 6}, "shares_of_the_lowest_empty_state_percent": {"As 4s": 17, "the rest": 83}}, "ground_state": {"method": "r²SCAN+rVV10", "program": "our DFT code", "energy_above_hull_meV_per_atom": 0, "magnetic_order": "none"}, "notes_on_the_results": {"notes": ["The highest energy at which Rb 4p holds most of the states is −11.94 eV, and the next band begins 3.25 eV above that.", "The rest of the states lies in shells that aren't named, such as most elements' outer s, or in no orbital, as between the atoms. At the conduction-band bottom it is so large that the named shells are a poor description. Most metals' empty p shells aren't projected on, so their neighbours' counts and shares take in part of that weight.", "The remaining notes are on the crystal's structure and ground state.", "In r²SCAN+rVV10, a gap as narrow as this crystal's is often half the real one, or less."]}, "run_times": {"this_property": ["Our DFT code, r²SCAN+rVV10 single point with density of states (8 atoms, 108 k-points, 726-point k-mesh for the density of states): 12 s on 16 vCPUs (AMD EPYC)."]}}